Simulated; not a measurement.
{"formula": "Ni3Fe2Ti(PO4)6", "space_group": "R3", "property": "orbital make-up of the electronic states", "method": {"name": "r²SCAN+U (U = 2.4 eV on Ni, 2.5 eV on Fe and 1.4 eV on Ti), with Löwdin's projections of the states", "program": "our DFT code", "known_error": "In our tests on eleven compounds of Cr to Ni, VASP's U, which acts on other orbitals than our DFT code's, gave the d states 1 to 9 points more of the valence edge, in one made the lowest empty state another band's, and moved the d states' centre up by up to 0.4 eV and the anion's p down by up to 0.6 in the five where those were compared, while another choice of orbitals often changes a share by 10 to 60% of itself."}, "notes": ["Our DFT code projects the states on free atoms' orbitals, made orthogonal by Löwdin's method, and our own script averages over energy, so counts and shares are approximate.", "A shell's centre is the mean energy of the middle 80% of its filled states, over all its element's atoms, and its marks are the means around their 10% and 90% points. Its count includes its share of the bonds, so a formally empty shell has one too.", "What a shell has below the lowest energy that is counted, as in the 2s bands of N, O and F, is left out, so its count can be short.", "Energies are from the valence-band top, and states are counted down to −12 eV. A shell may have gaps between its marks, so its centre is a mean and needn't be a level. Weight in a distant band can pull a mark far out, and the centre too.", "The U lowers the filled states of the shell that it acts on and raises the empty ones, so these figures depend on its size.", "The shares of the highest filled and the lowest empty state are means over any states that are degenerate with them. Those within 0.3 eV can differ, since a flatter band nearby can outweigh that state.", "The rest of the states lies in shells that aren't named, such as most elements' outer s, or in no orbital, as between the atoms. Most metals' empty p shells aren't projected on, so their neighbours' counts and shares take in part of that weight.", "The remaining notes are on the crystal's structure and ground state.", "In our tests on oxides, the gap in r²SCAN with a U missed measured ones by 0.5 eV on average, and was about as often too wide as too narrow.", "r²SCAN+U can choose the wrong magnetic order, or give one to a crystal that really has none."], "caution": "The crystal's structure or ground state is in some doubt; see the notes after the results.", "structure": {"cell": {"a": 8.557, "c": 20.073}, "sites": [["Ni", "3a", 0, 0, 0], ["Ni", "3a", 0, 0, 0.2167], ["Ni", "3a", 0, 0, 0.5001], ["Fe", "3a", 0, 0, 0.3584], ["Fe", "3a", 0, 0, 0.8596], ["Ti", "3a", 0, 0, 0.7114], ["P", "9b", -0.0001, 0.7023, 0.1079], ["P", "9b", 0.0378, 0.3686, 0.2724], ["O", "9b", 0.0065, 0.8337, 0.784], ["O", "9b", 0.0063, 0.1791, 0.2898], ["O", "9b", 0.0041, 0.8004, 0.1709], ["O", "9b", 0.0176, 0.1975, 0.6669], ["O", "9b", 0.1424, 0.6818, 0.7132], ["O", "9b", 0.153, 0.4497, 0.2115], ["O", "9b", 0.164, 0.6744, 0.096], ["O", "9b", 0.1685, 0.4809, 0.5934]], "relaxed_in": "r²SCAN+U (U = 2.4 eV on Ni, 2.5 eV on Fe and 1.4 eV on Ti)", "starting_structure": "a calculated one from the Materials Project"}, "values": {"filled_shells": {"Ni 3d": {"electrons_per_atom": 8.1, "centre_eV": -2.74, "lower_mark_eV": -5.7, "upper_mark_eV": -0.8}, "Fe 3d": {"electrons_per_atom": 5.6, "centre_eV": -6.89, "lower_mark_eV": -8.7, "upper_mark_eV": -3.1}, "Ti 3d": {"electrons_per_atom": 1.9, "centre_eV": -4.46, "lower_mark_eV": -7.8, "upper_mark_eV": -1.4}, "P 3p": {"electrons_per_atom": 1.0, "centre_eV": -5.48, "lower_mark_eV": -7.3, "upper_mark_eV": -2.4}, "O 2p": {"electrons_per_atom": 5.0, "centre_eV": -3.37, "lower_mark_eV": -7.2, "upper_mark_eV": -0.7}}, "shares_within_0.3_eV_of_the_valence_band_top_percent": {"O 2p": 81, "Ni 3d": 16, "P 3p": 1, "the rest": 2}, "shares_within_0.3_eV_of_the_conduction_band_bottom_percent": {"O 2p": 79, "Ni 3d": 18, "Fe 3d": 1, "P 3p": 1, "the rest": 2}, "shares_of_the_highest_filled_state_percent": {"O 2p": 79, "Ni 3d": 18, "P 3p": 1, "the rest": 2}, "shares_of_the_lowest_empty_state_percent": {"O 2p": 83, "Ni 3d": 14, "P 3p": 1, "the rest": 2}}, "ground_state": {"method": "r²SCAN+U", "program": "our DFT code", "energy_above_hull_meV_per_atom": 110, "magnetic_order": "antiferromagnetic", "kind_of_order_is_decided_in_this_method": false}, "notes_on_the_results": {"notes": ["The remaining notes are on the crystal's structure and ground state.", "The magnetic order is undecided, since the lowest states are too close to rank with confidence.", "The Fe ions lie on a symmetry axis and, by a rough count from the net moment, may have their d level partly filled, and no run started from a Jahn–Teller distortion that alternates from ion to ion. So r²SCAN+U could have missed a gap that needs such a distortion, or an order of the orbitals or charges.", "The electrons with a U may settle in several states, and this is the lowest that a search found in this cell."]}, "run_times": {"this_property": ["Our DFT code, r²SCAN+U single point with density of states (72 atoms, 5×5×5 k-mesh, 8×8×8 k-mesh for the density of states, spin-polarised): 41 min on 16 vCPUs (Intel Xeon)."]}}